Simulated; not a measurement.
{"formula": "Sc6Mg2CS", "space_group": "Fm-3m", "property": "relaxed structure and formation energy", "method": {"name": "r²SCAN", "program": "dft", "known_error": "On alloys and other crystals with few anions or none in our tests, it missed measured formation enthalpies by 0.05 eV per atom and volumes by 1.5% on average. Its competing phases and elements may have used any of our builds. Put on one zero, their energies agreed within 0.13 meV per atom in nine of ten, but about one magnetic run in fifty ended in another state."}, "notes": ["A learned potential took the relaxation's first steps, and DFT finished it. No distortion of lower symmetry was looked for, except any that an order of spins or orbitals brings, so the crystal may be unstable against one.", "The hull is built from a list of measured and predicted phases of these elements, in the same method. Most of those were relaxed by a learned potential and then loosely by DFT, which in a few left the potential's cell as it was.", "In our tests the cohesive energies of 22 transition metals missed by 0.4 eV per atom on average, and a compound carries its elements' errors in proportion.", "The states at the Fermi level are averaged over about 0.1 eV.", "Our list of phases has no other structure of this formula, so none was compared."], "caution": "Some of these results are doubtful; see the notes after them.", "values": {"formation_energy_eV_per_atom": -0.643, "energy_above_hull_meV_per_atom": 2, "cohesive_energy_eV_per_atom": 4.46, "band_gap_eV": 0.0, "states_at_fermi_level_per_eV_per_atom": 0.71, "unenhanced_sommerfeld_coefficient_mJ_per_K2_per_mol_of_atoms": 1.67, "density_g_per_cm3": 2.81, "volume_Å3_per_atom": 21.42, "magnetic_order": "ferromagnetic", "kind_of_order_is_decided_in_this_method": false, "net_moment_μB_per_formula_unit": 0.57, "dimensions_of_bonding": 3, "is_polar": false, "nearest_neighbours_Å": {"Sc–C": 2.24, "Sc–S": 2.51, "Sc–Mg": 3.36}, "neighbours": {"Sc": "1 C at 2.24 Å, 1 S at 2.51 Å (C–Sc–S 180°), 8 Sc (4 at 3.17 and 4 at 3.55 Å) and 4 Mg at 3.36 Å", "Mg": "12 Sc at 3.36 Å [cuboctahedron]", "C": "6 Sc at 2.24 Å [CSc₆ octahedron]", "S": "6 Sc at 2.51 Å [SSc₆ octahedron]"}, "lowest_mixture_of_other_formulas": [{"formula": "Sc4Mg3", "space_group": "I4/mmm", "share_of_atoms": 0.35, "formation_energy_eV_per_atom": -0.036, "structure_is_from": "Alexandria"}, {"formula": "Sc3CS2", "space_group": "C2/m", "share_of_atoms": 0.3, "formation_energy_eV_per_atom": -1.777, "structure_is_by_analogy": true}, {"formula": "Sc3MgC", "space_group": "Pm-3m", "share_of_atoms": 0.25, "formation_energy_eV_per_atom": -0.398, "structure_is_from": "OQMD"}, {"formula": "Sc", "share_of_atoms": 0.1}], "energy_above_that_mixture_meV_per_atom": 2}, "structure": {"cell": {"a": 9.498}, "sites": [["Sc", "24e", 0.236, 0, 0], ["Mg", "8c", 0.25, 0.25, 0.25], ["C", "4a", 0, 0, 0], ["S", "4b", 0.5, 0.5, 0.5]], "relaxed_in": "r²SCAN", "before_relaxation": {"source": "a guess, made by putting other elements into another crystal's structure, and relaxing or resizing it with learned potentials", "space_group": "Fm-3m", "cell": {"a": 9.49}, "sites": [["Sc", "24e", 0.2352, 0, 0], ["Mg", "8c", 0.25, 0.25, 0.25], ["C", "4a", 0, 0, 0], ["S", "4b", 0.5, 0.5, 0.5]]}}, "notes_on_the_results": {"notes": ["The formation energy is relative to hcp Sc (ferromagnetic in r²SCAN, unlike the real metal; the moments lower that metal by about 40 meV per Sc atom), hcp Mg, graphite and orthorhombic S₈.", "The relaxed crystal is itself among the listed phases, one built by analogy with a form of Sc₆Mg₂CO.", "The magnetic order is undecided, since a rougher run with opposed spins, which are slight within the atomic spheres, ended near or below parallel spins and wasn't followed up. DFT often gives a metal weak moments that the real one lacks, so this one's may not be real."]}, "run_times": {"relaxation_and_ground_state": ["The learned potential PET-MAD, first guess at the structure, which DFT may not use (10 atoms): 8 s on 4 vCPUs (AMD EPYC).", "r²SCAN single point, 7 runs (10 atoms): from 6 s (6×6×6 k-mesh, light settings) to 21 s (6×6×6 k-mesh, spin-polarised, light settings) on 4 vCPUs (AMD EPYC), summing to 99 s.", "r²SCAN single point, 3 runs (20 atoms, 108 k-points, spin-polarised, light settings): 7 to 11 s each on 16 vCPUs (AMD EPYC), summing to 28 s.", "r²SCAN relaxation (10 atoms, 6×6×6 k-mesh, spin-polarised, 4 steps): 12 s on 16 vCPUs (AMD EPYC).", "r²SCAN single point with band energies (10 atoms, 432 k-points, bands at 45 k-points, spin-polarised): 13 s on 16 vCPUs (AMD EPYC).", "Together these used 21 vCPU-minutes."]}}